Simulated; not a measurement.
{"formula": "LiFe(SeO3)2", "space_group": "I-42d", "property": "refractive index and optical absorption", "method": {"name": "r²SCAN+U by independent particles, moved to HSE06's gap, without excitons, local fields, phonons or spin–orbit coupling", "program": "dft", "known_error": "We have no test on magnets, and in our tests on 54 other crystals with direct gaps over 1.2 eV, it missed the refractive index measured below the gap by 3% on average."}, "notes": ["In a magnet one shift for all transitions is crude, and those within an ion's own shell, which colour many such crystals, are missing.", "The onsets share the error of HSE06's gap. In our tests on 44 magnetic insulators of 3d metals, HSE06 missed the measured gap, mostly an edge of absorption, by 0.7 eV on average, and was usually too wide.", "Coordinates of k are in the reciprocal axes of the conventional cell.", "The remaining notes are on the crystal's structure and ground state.", "In our tests on oxides, the gap in r²SCAN with a U missed measured ones by 0.5 eV on average, and was about as often too wide as too narrow.", "r²SCAN+U can choose the wrong magnetic order, or give one to a crystal that really has none."], "structure": {"cell": {"a": 10.696, "c": 9.999}, "sites": [["Li", "8d", 0.0648, 0.25, 0.125], ["Fe", "8d", 0.7886, 0.25, 0.125], ["Se", "16e", 0.0541, 0.7253, 0.8403], ["O", "16e", 0.0701, 0.7094, 0.2543], ["O", "16e", 0.0814, 0.2084, 0.7901], ["O", "16e", 0.1592, 0.6828, 0.4949]], "relaxed_in": "r²SCAN+U (U = 2.5 eV on Fe)", "starting_structure": "a calculated one from the Materials Project"}, "values": {"refractive_index_at_long_wavelengths": 1.86, "electronic_permittivity": 3.46, "refractive_index_at_589_nm": 1.92, "refractive_index_at_589_nm_by_polarisation": {"across c": 1.89, "along c": 1.96}, "birefringence_at_long_wavelengths": 0.06, "birefringence_at_589_nm": 0.064, "abbe_number": 21, "onset_of_direct_absorption_at_1_per_μm_eV": 3.9, "onset_above_band_gap_eV": 0.02, "onset_of_direct_absorption_at_10_per_μm_eV": 3.98, "direct_absorption_at_589_nm_per_μm": 0, "efficiency_of_an_ideal_solar_cell_0.5_μm_thick_by_direct_absorption_percent": 0.1}, "ground_state": {"method": "r²SCAN+U", "program": "dft", "energy_above_hull_meV_per_atom": 0, "magnetic_order": "antiferromagnetic"}, "notes_on_the_results": {"notes": ["Every transition is moved up by 1.02 eV, which makes the least direct gap 3.90 eV, as in HSE06. That is also its band gap, to within 0.02 eV.", "The transition across r²SCAN+U's least direct gap, at a point near k = (0.68, 0, 0), is weak: its Kane energy 2|p|²/m is 0.04 eV, as a mean over polarisations (0.01 across c and 0.08 along c). Several states lie at each end, and the Kane energy is summed over those at one end. The first transition at that point whose mean Kane energy is 1 eV or more lies 2.01 eV higher. But absorption is strong just above that gap, so the transition across the least direct gap doesn't describe the edge.", "The polarisations' onsets lie close together: their spread, from where one reaches 1 per μm to where all do, is 0.03 eV.", "Up to 11 eV, the mean ε₂, smoothed by 0.1 eV, has 5 peaks, of which the lowest in energy and the most prominent are 2.5 at 4.2 eV, 3.0 at 5.8 eV, 3.6 at 7.3 eV and 3.1 at 9.5 eV."]}, "run_times": {"this_property": ["HSE06 single point with band energies (40 atoms, 3×3×3 k-mesh, bands at 6 k-points, spin-polarised): 2.5 min on 32 vCPUs (AMD EPYC).", "r²SCAN+U single point with independent-particle optics (40 atoms, 4×4×4 k-mesh, 315 bands, k·p interpolation between the k-points, spin-polarised): 3.5 min on 16 vCPUs (AMD EPYC).", "r²SCAN+U single point with independent-particle optics (40 atoms, 4×4×4 k-mesh, 1 k-point for the optics, 83 empty bands, spin-polarised): 2.8 min on 16 vCPUs (AMD EPYC).", "Together these used 3.0 vCPU-hours."]}}